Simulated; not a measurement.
{"formula": "TlSnVF6", "space_group": "P1", "property": "magnetic ground state among collinear orders", "method": {"name": "r²SCAN+U (U = 1 eV on V)", "program": "dft", "known_error": "On oxides and halides with a U in our tests, it told rightly whether a magnet has a net moment or is an antiferromagnet in 158 of 184, missed measured ordered moments by 0.3 μB on average, and gave an order to 10 of 11 that really have none. Its competing phases and elements may have used any of our builds. Put on one zero, their energies agreed within 0.13 meV per atom in nine of ten, but about one magnetic run in fifty ended in another state."}, "notes": ["The moments are spins alone, and a site's is that within a sphere whose radius is about 0.4 of its atom's shortest bond.", "The values with spin–orbit coupling rest on a further run, with no atom moved and the spins started along c. All the others leave it out.", "In our tests on five chlorides and bromides, the gap in r²SCAN with a U was up to 1.5 eV too narrow. We have tested no fluoride, whose gap may be several eV too narrow."], "caution": "Some of these results are doubtful; see the notes after them.", "values": {"magnetic_order": "ferromagnetic", "kind_of_order_is_decided_in_this_method": false, "net_moment_μB_per_formula_unit": 2.0, "magnetisation_T": 0.16, "site_moments_μB": {"V": 1.48}, "with_spin_orbit": {"sizes_of_spin_moments_μB": {"V": 1.48}, "net_spin_moment_μB_per_formula_unit": 2.0}, "without_it_on_the_same_k_points": {"sizes_of_spin_moments_μB": {"V": 1.48}, "net_spin_moment_μB_per_formula_unit": 2.0}, "list_of_orders": [{"order": "spins opposed in all of the V–V pairs at 5.05 Å, none at 5.70 Å and all at 5.77 Å", "energy_meV_per_magnetic_atom": -0.1}, {"order": "spins opposed in none of the V–V pairs at 5.05 Å, none at 5.70 Å and all at 5.77 Å", "energy_meV_per_magnetic_atom": -0.1}, {"order": "spins opposed in none of the V–V pairs at 5.05 Å, all at 5.70 Å and all at 5.77 Å", "energy_meV_per_magnetic_atom": -0.1}, {"order": "spins opposed in all of the V–V pairs at 5.05 Å, all at 5.70 Å and all at 5.77 Å", "energy_meV_per_magnetic_atom": -0.1}, {"order": "parallel spins", "energy_meV_per_magnetic_atom": 0}]}, "structure": {"cell": {"a": 5.052, "b": 5.766, "c": 5.699, "alpha": 116.87, "beta": 89.54, "gamma": 90.41}, "sites": [["Tl", "1a", 0, 0, 0], ["Sn", "1a", 0.4955, 0.3336, 0.6454], ["V", "1a", 0.596, 0.669, 0.3522], ["F", "1a", 0.334, 0.8214, 0.2425], ["F", "1a", 0.4307, 0.7838, 0.6924], ["F", "1a", 0.4137, 0.3285, 0.2529], ["F", "1a", 0.7825, 0.0162, 0.4874], ["F", "1a", 0.7806, 0.5294, 0.0216], ["F", "1a", 0.8263, 0.5013, 0.5147]], "relaxed_in": "r²SCAN+U (U = 1 eV on V)", "starting_structure": "a calculated one from the Alexandria database"}, "ground_state": {"method": "r²SCAN+U", "program": "dft", "energy_above_hull_meV_per_atom": 42}, "notes_on_the_results": {"notes": ["By their coarse meshes of k-points, the list's energies can be several meV off.", "The lowest orders that were compared lie within 1 meV per magnetic atom of each other, so in this method the crystal would order only below about 10 K, if at all, unless other pairs of spins couple more strongly.", "The crystal's relaxation moved far from the starting structure.", "The magnetic order is undecided, since the lowest states are too close to rank with confidence. One of them has opposed spins and no net moment, and the values are for another.", "No state is clearly lower than this one, of those found from nine collinear starts. The list's distances and energies, per V, are from rougher runs with fewer k-points, on the structure relaxed from parallel spins. With the full k-points, and relaxed only where that promised a gain, the best other state lies 0.1 meV per V lower. That is so slight that parallel spins are shown by convention. The gap depends on the order: in r²SCAN+U and on the same k-points, another state, with opposed spins and no net moment, has a gap that is 0.06 eV wider. In the rougher runs, an opposed order at −0.1 meV per V has a gap in r²SCAN+U that is 0.11 eV wider than parallel spins'. The list leaves out further states, from 0.0 up.", "The electrons with a U may settle in several states, and this is the lowest that a search found in this cell."]}}